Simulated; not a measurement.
{"formula": "C14H16CdN10O8", "space_group": "P-1", "property": "spin–orbit splittings at the band edges", "method": {"name": "r²SCAN with spin–orbit coupling", "program": "dft", "known_error": "In our tests on 11 semiconductors with no atom heavier than tellurium, r²SCAN's split-off energies were typically 5% under the measured ones (in Carrier and Wei, arXiv:cond-mat/0403409), while its gaps are usually too narrow, and its spin splittings have had only one test against measurement (Sakano et al., arXiv:1205.3005)."}, "notes": ["The bands, and so the gap, were made self-consistent with spin–orbit coupling, with no atom moved.", "The crystal has an inversion, which with time reversal keeps every level twofold, so no band's spins are split.", "Coordinates of k are in the reciprocal axes of the conventional cell.", "The remaining notes are on the crystal's structure and ground state.", "In a crystal of molecules, the gap in r²SCAN+rVV10 was typically 35 to 45% narrower than by G₀W₀ in our tests."], "structure": {"cell": {"a": 6.008, "b": 7.183, "c": 12.131, "alpha": 85.05, "beta": 87.21, "gamma": 63.67}, "sites": [["Cd", "1a", 0, 0, 0], ["C", "2i", 0.0081, 0.659, 0.1776], ["C", "2i", 0.1648, 0.7304, 0.2312], ["C", "2i", 0.2725, 0.6389, 0.3329], ["C", "2i", 0.3362, 0.962, 0.2235], ["C", "2i", 0.3823, 0.0486, 0.6258], ["C", "2i", 0.4196, 0.7132, 0.3796], ["C", "2i", 0.4532, 0.8771, 0.3246], ["O", "2i", 0.121, 0.7293, 0.6012], ["O", "2i", 0.2487, 0.1481, 0.5476], ["O", "2i", 0.367, 0.7752, 0.9213], ["O", "2i", 0.3932, 0.8748, 0.6737], ["N", "2i", 0.0552, 0.4902, 0.7819], ["N", "2i", 0.1006, 0.2579, 0.9199], ["N", "2i", 0.1954, 0.8901, 0.1774], ["N", "2i", 0.2071, 0.4953, 0.8563], ["N", "2i", 0.2339, 0.357, 0.939], ["H", "2i", 0.0132, 0.2061, 0.4521], ["H", "2i", 0.0711, 0.6505, 0.6593], ["H", "2i", 0.2401, 0.5126, 0.3732], ["H", "2i", 0.2712, 0.8312, 0.6398], ["H", "2i", 0.3423, 0.6663, 0.8876], ["H", "2i", 0.3609, 0.0889, 0.1785], ["H", "2i", 0.5158, 0.7112, 0.968], ["H", "2i", 0.4896, 0.3538, 0.5422]], "relaxed_in": "r²SCAN+rVV10", "starting_structure": "a measured one from the Crystallography Open Database"}, "values": {"r²SCAN_gap_without_the_coupling_eV": 3.27, "r²SCAN_gap_with_the_coupling_eV": 3.27, "valence_top_at": "Γ", "conduction_bottom_at": "zone-boundary point k = (0.5, 0.5, 0)", "valence_spin_splitting_meV": 0, "valence_spin_splitting_coefficient_α_eV_Å": 0, "conduction_spin_splitting_meV": 0, "conduction_spin_splitting_coefficient_α_eV_Å": 0}, "ground_state": {"method": "r²SCAN+rVV10", "program": "dft", "energy_above_hull_meV_per_atom": 206, "magnetic_order": "none"}, "notes_on_the_results": {"notes": ["Without the coupling, the valence edge at Γ has three levels within 255 meV. With it, the second pair of levels there lies 139 meV lower than the first, and the third 252 meV lower. The closest fit to one threefold level has a split-off energy of under 1 meV. That doesn't count as a value, since unrelated levels can fit so small an energy by chance.", "Without the coupling, the conduction edge isn't a threefold level that lies clear of the other bands, so it gets no split-off energy.", "The remaining notes are on the crystal's structure and ground state.", "Its volume ends 8% smaller than in the measured structure from which it began. The calculation leaves out thermal and zero-point expansion."]}, "run_times": {"this_property": ["r²SCAN single point, 2 runs (49 atoms): 8 s (24 k-points) and 18 s (96 k-points) on 16 vCPUs (AMD EPYC).", "r²SCAN single point with band energies, 3 runs (49 atoms, 24 k-points): from 10 s (bands at 15 k-points) to 25 s (bands at 113 k-points) on 16 vCPUs (AMD EPYC), summing to 46 s.", "r²SCAN+SOC single point with band energies (49 atoms, 24 k-points, with a search for the band edges over many further k-points): 24 s on 16 vCPUs (AMD EPYC).", "Together these used 26 vCPU-minutes."]}}